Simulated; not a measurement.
{"formula": "Fr3IF2", "space_group": "Immm", "property": "spin–orbit splittings at the band edges", "method": {"name": "r²SCAN with spin–orbit coupling", "program": "dft", "known_error": "In our tests on 11 semiconductors with no atom heavier than tellurium, r²SCAN's split-off energies were typically 5% under the measured ones (in Carrier and Wei, arXiv:cond-mat/0403409), while its gaps are usually too narrow, and its spin splittings have had only one test against measurement (Sakano et al., arXiv:1205.3005)."}, "notes": ["The bands, and so the gap, were made self-consistent with spin–orbit coupling, with no atom moved.", "The crystal has an inversion, which with time reversal keeps every level twofold, so no band's spins are split.", "Coordinates of k are in the reciprocal axes of the conventional cell.", "The remaining notes are on the crystal's structure and ground state.", "Nearly all the compounds of Fr from which the hull is built are copies of like elements' compounds, so a missing competing phase is likelier than usual.", "The gap of a halide in r²SCAN+rVV10 is typically 25 to 35% too narrow, by our tests.", "With spin–orbit coupling a gap in r²SCAN+rVV10 is usually too narrow, so it needn't be nearer the real one than the gap without."], "values": {"r²SCAN_gap_without_the_coupling_eV": 4.29, "r²SCAN_gap_with_the_coupling_eV": 3.96, "valence_top_at": "zone-boundary point k = (0, 0, 1)", "conduction_bottom_at": "Γ", "valence_spin_splitting_meV": 0, "valence_spin_splitting_coefficient_α_eV_Å": 0, "conduction_spin_splitting_meV": 0, "conduction_spin_splitting_coefficient_α_eV_Å": 0}, "structure": {"cell": {"a": 5.166, "b": 6.036, "c": 14.973}, "sites": [["Fr", "2a", 0, 0, 0], ["Fr", "4j", 0.5, 0, 0.2871], ["I", "2c", 0.5, 0.5, 0], ["F", "4i", 0, 0, 0.1935]], "relaxed_in": "r²SCAN+rVV10", "starting_structure": "a guess, made by putting other elements into another crystal's structure, with its cell estimated from like compounds, by learned potentials and a fit to DFT's volumes"}, "ground_state": {"method": "r²SCAN+rVV10", "program": "dft", "energy_above_hull_meV_per_atom": 30, "magnetic_order": "none"}, "notes_on_the_results": {"notes": ["Without the coupling, the valence edge at the zone-boundary point k = (0, 0, 1) has three levels within 256 meV. With it, the second pair of levels there lies 306 meV lower than the first, and the third 778 meV lower. The closest fit to one threefold level has a split-off energy of 597 meV. That doesn't count as a value, since the fit misses one of the levels by 86 meV.", "Without the coupling, the conduction edge isn't a threefold level that lies clear of the other bands, so it gets no split-off energy."]}, "run_times": {"this_property": ["r²SCAN single point, 2 runs (6 atoms): 15 s (48 k-points) and 20 s (200 k-points) on 4 vCPUs (Intel Xeon).", "r²SCAN single point with band energies, 2 runs (6 atoms, 48 k-points): 10 s (bands at 8 k-points) and 20 s (bands at 62 k-points) on 4 vCPUs (Intel Xeon).", "r²SCAN+SOC single point with band energies (6 atoms, 48 k-points, with a search for the band edges over many further k-points): 93 s on 16 vCPUs (Intel Xeon).", "Together these used 29 vCPU-minutes."]}}